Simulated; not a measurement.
{"formula": "HfZr2InC", "space_group": "P4/mmm", "property": "plasma frequency and Fermi velocity", "method": {"name": "r²SCAN", "program": "The DFT code and BoltzTraP2 26.3.1", "known_error": "In our tests on 28 metals, its plasma frequencies missed the measured ones by 13% in the median and were mostly too high, most of all in the magnets Fe and FeSn, at 1.7 and 2.6 times the measured."}, "notes": ["BoltzTraP2 interpolated the bands from 201 irreducible k-points. The sums over the Fermi surface are at 300 K, without spin–orbit coupling. The plasma frequency is Drude's, unscreened. All electrons are taken to have one mean free path λ, which isn't calculated. Correlations that make electrons heavier are left out."], "values": {"plasma_frequency_eV": 3.33, "rms_fermi_velocity_1e5_m_per_s": 4.15, "resistivity_times_mean_free_path_1e-16_ohm_m2": 18.6, "lowest_plasma_frequency_eV": 3.2, "highest_plasma_frequency_eV": 3.39, "resistivity_times_mean_free_path_along_best_axis_1e-16_ohm_m2": 18.4, "resistivity_times_mean_free_path_along_worst_axis_1e-16_ohm_m2": 19.1}, "structure": {"cell": {"a": 4.573, "c": 4.49}, "sites": [["Hf", "1a", 0, 0, 0], ["Zr", "2e", 0, 0.5, 0.5], ["In", "1c", 0.5, 0.5, 0], ["C", "1b", 0, 0, 0.5]], "relaxed_in": "r²SCAN", "starting_structure": "a calculated one from the Alexandria database"}, "ground_state": {"method": "r²SCAN", "program": "dft", "energy_above_hull_meV_per_atom": 69, "magnetic_order": "none"}, "notes_on_the_results": {"notes": ["The plasma frequency is 3.39 eV in the ab plane and 3.20 along c, with a root mean square of 3.33. On their own k-mesh, these sums have 0.46 states per eV and atom at the Fermi level.", "The resistivity times λ is 18.4 × 10⁻¹⁶ Ω m² in the ab plane and 19.1 along c, with a harmonic mean of 18.6."]}, "run_times": {"this_property": ["r²SCAN single point with band energies, 3 runs (5 atoms, 432 k-points): from 8 s (bands at 84 k-points) to 17 s (bands at 320 k-points) on 4 vCPUs (AMD EPYC), summing to 40 s.", "BoltzTraP2, band interpolation and Boltzmann transport, 2 runs (5 atoms, 4 bands): 3 s (84 irreducible k-points) and 4 s (201 irreducible k-points) on 4 vCPUs (AMD EPYC).", "Together these used 3.1 vCPU-minutes."]}}